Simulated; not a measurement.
{"formula": "CaZn2GaSi", "space_group": "I-4m2", "property": "Bader charges", "method": {"name": "r²SCAN, with Bader's analysis of the density", "program": "our DFT code", "known_error": "In our tests on over 100 crystals, our DFT code's and VASP's mean charges of an element differed by 0.01 e in the median, and by about 0.3 e at most, in perchlorates, where our DFT code's match a calculation with all the electrons."}, "notes": ["A Bader charge is not an oxidation state: in a salt it's usually smaller, and in an alloy it also counts how the atoms share the space.", "Our own script averages the atoms' charges, and gives any maximum of the density on a bond between two like atoms of a non-metal or metalloid to those atoms.", "Electrons between the atoms, as in an electride, count as an atom's unless the density has a maximum there."], "structure": {"cell": {"a": 4.052, "c": 11.094}, "sites": [["Ca", "2a", 0, 0, 0], ["Zn", "4e", 0, 0, 0.3903], ["Ga", "2c", 0, 0.5, 0.25], ["Si", "2d", 0, 0.5, 0.75]], "relaxed_in": "r²SCAN", "starting_structure": "a calculated one from the Open Quantum Materials Database"}, "values": {"mean_charges_e": {"Ca": 1.39, "Zn": -0.35, "Ga": -0.14, "Si": -0.55}, "mean_basin_volumes_Å3": {"Ca": 14.1, "Zn": 18.4, "Ga": 18.8, "Si": 21.5}}, "ground_state": {"method": "r²SCAN", "program": "our DFT code", "energy_above_hull_meV_per_atom": 89, "magnetic_order": "none"}, "run_times": {"this_property": ["Our DFT code, r²SCAN single point with Bader charges (5 atoms, 972 k-points): 33 s on 4 vCPUs (Intel Xeon)."]}}